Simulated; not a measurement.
{"formula": "NiRhPdAl", "space_group": "F-43m", "property": "magnetic ground state among collinear orders", "method": {"name": "r²SCAN", "program": "dft", "known_error": "On metals of V to Ni other than oxides and halides in our tests, it told rightly whether a magnet has a net moment or is an antiferromagnet in 82 of 96, made strong magnets' net moments 14% too large on average, and gave moments to 13 of 22 that have no magnetic order. Its competing phases and elements may have used any of our builds. Put on one zero, their energies agreed within 0.13 meV per atom in nine of ten, but about one magnetic run in fifty ended in another state."}, "notes": ["The moments are spins alone, and a site's is that within a sphere whose radius is about 0.4 of its atom's shortest bond.", "Plain r²SCAN's moments in the antiferromagnetic metals that we tested were about right where the measured ones are large, but 1 to 2 μB too high where those are about 2 μB or less. Plain r²SCAN also gives moments, small or large, to many metals that have no magnetic order."], "caution": "Some of these results are doubtful; see the notes after them.", "values": {"magnetic_order": "antiferromagnetic", "kind_of_order_is_decided_in_this_method": false, "net_moment_μB_per_formula_unit": 0.0, "site_moments_μB": {"Ni": [0.88, -0.88]}, "list_of_orders": [{"order": "parallel spins", "energy_meV_per_magnetic_atom": 0}, {"order": "the ground state's order (spins opposed in 2/3 of the Ni–Ni pairs at 4.20 Å and 1/3 at 5.94 Å)", "energy_meV_per_magnetic_atom": 4.7}, {"order": "spins opposed in half of the Ni–Ni pairs at 4.20 Å and all at 5.94 Å", "energy_meV_per_magnetic_atom": 14.7}, {"order": "spins opposed in 2/3 of the Ni–Ni pairs at 4.20 Å and none at 5.94 Å", "energy_meV_per_magnetic_atom": 23}]}, "structure": {"cell": {"a": 5.943}, "sites": [["Ni", "4a", 0, 0, 0], ["Rh", "4c", 0.25, 0.25, 0.25], ["Pd", "4d", 0.75, 0.75, 0.75], ["Al", "4b", 0.5, 0.5, 0.5]], "relaxed_in": "r²SCAN", "starting_structure": "a calculated one from the Alexandria database"}, "ground_state": {"method": "r²SCAN", "program": "dft", "energy_above_hull_meV_per_atom": 82}, "notes_on_the_results": {"notes": ["By their coarse meshes of k-points, the list's energies can be several meV off.", "The magnetic order is undecided, since the lowest states are too close to rank with confidence. One of them has a net moment of 1.1 μB per formula unit, and the values are for another. Spins are opposed in 2/3 of the Ni–Ni pairs at 4.20 Å and in 1/3 at 5.94 Å.", "This is the lowest state found from five collinear starts. The list's distances and energies, per Ni, are from rougher runs with fewer k-points, on the structure relaxed from parallel spins. With the two compared states relaxed and with the full k-points, this state lies 3.0 meV per Ni below parallel spins. The list leaves out the state without moments, which lies at +100.", "By our own fit to the orders' energies, the couplings compete. So a non-collinear order, which this search leaves out, is likely to be lower.", "In its magnetic order, a distortion strains the crystal by up to 1.1%, which is averaged out in the structure that is given."]}}